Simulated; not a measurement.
{"formula": "Cs2Pm2ZrS6", "space_group": "C2/m", "property": "effective masses", "method": {"name": "r²SCAN+rVV10 without spin–orbit coupling or phonons, as the bare bands' conductivity masses, averaged over each edge's carriers at 300 K", "program": "Our DFT code and BoltzTraP2 26.3.1", "known_error": "We have no test with 4f electrons in the core, and in our tests against HSE06 with spin–orbit coupling, r²SCAN's mean masses were 8% off for the electrons of 12 semiconductors and 13% off for the holes of nine, which were mostly too light."}, "notes": ["A carrier's mass is the harmonic mean over directions.", "The distance to the next band is the least at one k-point, among the states within 0.1 eV of the edge.", "Real 4f levels, which are left out, can lie within the gap, and then take the place of a band edge.", "Coordinates of k are in the reciprocal axes of the conventional cell.", "The remaining notes are on the crystal's structure and ground state.", "Pm is calculated as trivalent, with its 4f electrons held in the core, so their moment and levels are left out. Its PAW file is pslibrary's, regenerated with an added f projector that was set by agreement with VASP.", "The gap in r²SCAN+rVV10 is usually too narrow, but the 4f levels that are left out, above all Pr's and Tb's, can really lie inside a wide gap, and make the real one narrower still."], "values": {"electron_mass_mₑ": 0.72, "electron_masses_by_direction_mₑ": {"along b": 0.41, "at 18° from [101]": 0.83, "at 6° from [10−1]": 1.9}, "electron_density_of_states_mass_mₑ": 0.85, "effective_density_of_conduction_states_at_300_K_per_cm3": 2e+19, "conduction_bottom_at": "zone-boundary point k = (0, 1, 0)", "distance_to_the_next_conduction_band_eV": 0.36, "hole_mass_mₑ": 0.97, "hole_masses_by_direction_mₑ": {"along b": 0.63, "along a": 0.68, "normal to the ab plane": 24}, "hole_density_of_states_mass_mₑ": 2.2, "effective_density_of_valence_states_at_300_K_per_cm3": 7.9e+19, "valence_top_at": "Γ", "distance_to_the_next_valence_band_eV": 0.0}, "structure": {"cell": {"a": 6.964, "b": 11.967, "c": 8.499, "beta": 106.41}, "sites": [["Cs", "4g", 0, 0.1708, 0], ["Pm", "4h", 0, 0.3336, 0.5], ["Zr", "2c", 0, 0, 0.5], ["S", "4i", 0.246, 0, 0.3205], ["S", "8j", 0.2177, 0.1549, 0.6806]], "relaxed_in": "r²SCAN+rVV10", "starting_structure": "a calculated one from the Alexandria database"}, "ground_state": {"method": "r²SCAN+rVV10", "program": "our DFT code", "energy_above_hull_meV_per_atom": 25, "magnetic_order_without_4f_moments": "none"}, "run_times": {"this_property": ["Our DFT code, r²SCAN+rVV10 single point with band energies, 5 runs (11 atoms, 30 k-points): from 11 s (bands at 55 k-points) to 39 s (bands at 299 k-points) on 16 vCPUs (Intel Xeon), summing to 2.2 min.", "Our DFT code, r²SCAN+rVV10 single point with band energies, 2 runs (11 atoms, 30 k-points): 14 s (bands at 1 k-point) and 21 s (bands at 9 k-points) on 4 vCPUs (Intel Xeon).", "BoltzTraP2, band interpolation and Boltzmann transport (11 atoms, 6 bands, 581 irreducible k-points): 23 s on 4 vCPUs (AMD EPYC).", "Together these used 39 vCPU-minutes."]}}